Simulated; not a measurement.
{"formula": "Cs2N2Br", "space_group": "C2/m", "property": "refractive index and optical absorption", "method": {"name": "r²SCAN+rVV10 by independent particles, moved to HSE06's gap, without excitons, local fields, phonons or spin–orbit coupling", "program": "dft", "known_error": "We have no test on magnets, and in our tests on 54 other crystals with direct gaps over 1.2 eV, it missed the refractive index measured below the gap by 3% on average."}, "notes": ["The onsets share the error of HSE06's gap. We have no test on such magnets, and in our tests on 44 magnetic insulators of 3d metals HSE06 missed the measured gap by 0.7 eV on average.", "The remaining notes are on the crystal's structure and ground state.", "r²SCAN+rVV10 can choose the wrong magnetic order, or give one to a crystal that really has none."], "caution": "Some of these results are doubtful; see the notes after them.", "structure": {"cell": {"a": 8.342, "b": 5.018, "c": 8.912, "beta": 114.9}, "sites": [["Cs", "4i", 0.2217, 0, 0.7314], ["N", "4i", 0.4553, 0, 0.5355], ["Br", "2a", 0, 0, 0]], "relaxed_in": "r²SCAN+rVV10", "starting_structure": "a calculated one from the Alexandria database"}, "values": {"refractive_index_at_long_wavelengths": 2.13, "electronic_permittivity": 4.7, "refractive_index_at_589_nm": 0.65, "refractive_index_at_589_nm_by_polarisation": {"at 11° from a": 0.2, "at 11° from b": 0.11, "perpendicular to the ab plane": 1.64}, "birefringence_at_long_wavelengths": 0.926, "birefringence_at_589_nm": 1.527, "abbe_number": null, "onset_of_direct_absorption_at_1_per_μm_eV": 1.54, "onset_above_band_gap_eV": 0.35, "onset_of_direct_absorption_at_10_per_μm_eV": 1.54, "direct_absorption_at_589_nm_per_μm": 26, "efficiency_of_an_ideal_solar_cell_0.5_μm_thick_by_direct_absorption_percent": 21.7}, "ground_state": {"method": "r²SCAN+rVV10", "program": "dft", "energy_above_hull_meV_per_atom": 35, "magnetic_order": "antiferromagnetic"}, "notes_on_the_results": {"notes": ["Every transition is moved up by 1.01 eV, which makes the least direct gap 1.54 eV, as in HSE06. The band gap in HSE06 is 1.20 eV, and without phonons nothing is absorbed between the two.", "The transition across r²SCAN+rVV10's least direct gap is weak: its Kane energy 2|p|²/m is 0.23 eV, as a mean over polarisations. No transition at that point up to 3.0 eV higher has a mean Kane energy of 1 eV. But absorption is strong just above that gap, so the transition across the least direct gap doesn't describe the edge.", "Up to 9 eV, the mean ε₂, smoothed by 0.1 eV, has 5 peaks, of which the lowest in energy and the most prominent are 13 at 1.6 eV, 0.64 at 2.5 eV, 0.92 at 3.7 eV and 2.0 at 8.1 eV.", "Light of 589 nm lies above the direct gap, so the index there is the real part of a complex one, which we haven't tested and which can change fast with the wavelength. The mean index doesn't rise from 656 nm to 486, where it is 1.38 and 1.18, so it has no Abbe number.", "The mean indices, the absorption, its onsets and the efficiency are from n and k averaged over the three principal polarisations, whose permittivities are the eigenvalues of the complex tensor. The electronic permittivity is the mean of those eigenvalues in the static limit, and so needn't be the mean index squared. At 589 nm the three polarisations have indices of 0.10, 0.21 and 1.64, and coefficients 4πk/λ of 29, 47 and 0.27 per μm. Where the polarisations differ much, a real film or powder can be far from their mean, depending on its grains' size and orientation. For the first and second polarisations, ε₁ is negative, and a flat face would reflect 87% of the light, so the coefficient says how fast light dies away inside the crystal, and not how much of a beam is absorbed. Strong transitions at lower photon energies push at least one polarisation's ε₁ near or below zero there. Local fields and those transitions' lifetimes would move and weaken that resonance, so the values at this wavelength are only rough.", "Sunlight (AM1.5G) offers 40.2 mA/cm² above the band gap of 1.20 eV, of which a film 500 nm thick on a mirror, with no reflection at its front, absorbs 26.4 by direct transitions. With only the radiative loss of a perfect absorber with that gap, a film's efficiency would be 21.7%. With so indirect a gap a real film also absorbs with a phonon's help, as silicon does, and could be far more efficient. That is as uncertain as the absorption near the edge.", "The shift exceeds the gap that it corrects, so the strength of the absorption near the edge is uncertain. Where that absorption is strong, the index is uncertain too, even at long wavelengths. In a magnet one shift for all transitions is crude, and those within an ion's own shell, which colour many such crystals, are missing. Its magnetic order, with its orbitals, has less symmetry than the given structure, and so adds to any difference between polarisations. Domains, or warmth, would average that part out. Local fields, which are strong in a molecule or a molecular ion, would lower the index most along its bonds, and can halve the birefringence.", "The remaining notes are on the crystal's structure and ground state.", "In its magnetic order, a distortion strains the crystal by up to 0.4%, which is averaged out in the structure that is given.", "In r²SCAN+rVV10, a gap as narrow as this crystal's is often half the real one, or less."]}, "run_times": {"this_property": ["HSE06 single point with band energies (10 atoms, 24 k-points, bands at 6 k-points, spin-polarised): 44 s on 16 vCPUs (Intel Xeon).", "r²SCAN+rVV10 single point with independent-particle optics (10 atoms, 300 k-points, 94 bands, k·p interpolation between the k-points, spin-polarised): 3.1 min on 16 vCPUs (Intel Xeon).", "r²SCAN+rVV10 single point with independent-particle optics (10 atoms, 300 k-points, 1 k-point for the optics, 17 empty bands, spin-polarised): 90 s on 16 vCPUs (Intel Xeon).", "Together these used 86 vCPU-minutes."]}}